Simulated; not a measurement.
{"formula": "Sc6GeAs2S3", "space_group": "C2/m", "property": "plasma frequency and Fermi velocity", "method": {"name": "r²SCAN", "program": "The DFT code and BoltzTraP2 26.3.1", "known_error": "In our tests on 28 metals, its plasma frequencies missed the measured ones by 13% in the median and were mostly too high, most of all in the magnets Fe and FeSn, at 1.7 and 2.6 times the measured."}, "notes": ["BoltzTraP2 interpolated the bands from 614 irreducible k-points. The sums over the Fermi surface are at 300 K, without spin–orbit coupling. The plasma frequency is Drude's, unscreened. All electrons are taken to have one mean free path λ, which isn't calculated. Correlations that make electrons heavier are left out."], "structure": {"cell": {"a": 16.535, "b": 3.787, "c": 7.585, "beta": 103.34}, "sites": [["Sc", "4i", 0.1652, 0, 0.0815], ["Sc", "4i", 0.1668, 0, 0.5832], ["Sc", "4i", 0.4992, 0, 0.2477], ["Ge", "2a", 0, 0, 0], ["As", "4i", 0.3332, 0, 0.6664], ["S", "2c", 0, 0, 0.5], ["S", "4i", 0.3324, 0, 0.1674]], "relaxed_in": "r²SCAN", "starting_structure": "a calculated one from the Alexandria database"}, "values": {"plasma_frequency_eV": 4.19, "rms_fermi_velocity_1e5_m_per_s": 6.72, "resistivity_times_mean_free_path_1e-16_ohm_m2": 19.5, "lowest_plasma_frequency_eV": 4.12, "highest_plasma_frequency_eV": 4.25, "resistivity_times_mean_free_path_along_best_axis_1e-16_ohm_m2": 18.8, "resistivity_times_mean_free_path_along_worst_axis_1e-16_ohm_m2": 20.7}, "ground_state": {"method": "r²SCAN", "program": "dft", "energy_above_hull_meV_per_atom": 12, "magnetic_order": "none"}, "notes_on_the_results": {"notes": ["The plasma frequency is 4.25 eV at 29° from [101], 4.18 along b and 4.12 at 13° from [10−1], with a root mean square of 4.19. On their own k-mesh, these sums have 0.29 states per eV and atom at the Fermi level.", "The resistivity times λ is 18.8 × 10⁻¹⁶ Ω m² along b, 19.1 at 18° from the normal to the ab plane and 20.7 at 18° from a, with a harmonic mean of 19.5."]}, "run_times": {"this_property": ["r²SCAN single point with band energies, 5 runs (12 atoms, 240 k-points): from 11 s (bands at 86 k-points) to 28 s (bands at 614 k-points) on 16 vCPUs (AMD EPYC), summing to 89 s.", "BoltzTraP2, band interpolation and Boltzmann transport, 3 runs (12 atoms, 5 bands): from 5 s (86 irreducible k-points) to 9 s (262 irreducible k-points) on 4 vCPUs (Intel Xeon), summing to 19 s.", "Together these used 25 vCPU-minutes."]}}